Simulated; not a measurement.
{"formula": "CeYbAgTe3", "space_group": "Cmcm", "property": "a calculation that gave no result", "of": {"calculation": "a calculation of field gradients", "settings": {"element": "Ag", "spin_orbit": false}}, "method": {"name": "a calculation of field gradients, for the crystal as relaxed in r²SCAN+rVV10", "program": "dft"}, "notes": ["The remaining notes are on the crystal's structure and ground state.", "r²SCAN puts ytterbium's filled 4f states too high, so the real gap may be much wider than r²SCAN's.", "The ground state's two gaps alone don't show whether spin–orbit coupling has inverted the bands.", "With spin–orbit coupling a gap in r²SCAN+rVV10 is usually too narrow, unless the bands are inverted, so it needn't be nearer the real one than the gap without.", "r²SCAN+rVV10 can choose the wrong magnetic order, or give one to a crystal that really has none."], "caution": "The crystal's structure or ground state is in some doubt; see the notes after the results.", "structure": {"cell": {"a": 4.318, "b": 14.501, "c": 11.595}, "sites": [["Ag", "4c", 0, 0.4766, 0.25], ["Ce", "4a", 0, 0, 0], ["Yb", "4c", 0, 0.7641, 0.25], ["Te", "4c", 0, 0.1009, 0.25], ["Te", "8f", 0, 0.3489, 0.0721]], "relaxed_in": "r²SCAN+rVV10", "starting_structure": "a calculated one from the Open Quantum Materials Database"}, "ground_state": {"method": "r²SCAN+rVV10", "program": "dft", "energy_above_hull_meV_per_atom": 89, "magnetic_order": "ferromagnetic", "kind_of_order_is_decided_in_this_method": false}, "notes_on_the_results": {"notes": ["The electrons settled in another state when they were calculated again.", "The remaining notes are on the crystal's structure and ground state.", "r²SCAN leaves the 4f electron of trivalent Ce at the Fermi level, which can make an insulator a metal. A partly filled 4f shell has several states in r²SCAN, and a calculation can end in one that is up to 0.1 eV per atom above the lowest. r²SCAN binds trivalent Yb too weakly, by about 0.6 eV for each Yb atom beyond its usual error, and divalent YbCl₂ by 0.4, in our tests against measurement.", "The magnetic order is undecided, since the states that were compared may fill their orbitals differently."]}, "run_times": {"this_calculation": ["r²SCAN+rVV10 single point with electric field gradients, 3 runs (12 atoms, 120 k-points, spin-polarised): 2.9 to 10 min each on 16 vCPUs (Intel Xeon), summing to 19 min."]}}